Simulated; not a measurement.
{"formula": "Ba3ScMo2O9", "space_group": "Cm", "property": "band gap and magnetic moments under pressure", "method": {"name": "r²SCAN+U (U = 2.7 eV on Mo), from cells of slightly less and more volume with the shape and atoms relaxed, at 0 K", "program": "dft", "known_error": "In our tests of r²SCAN on nine mostly stiff crystals without moments, the gap's dE/d ln V was on average 1.0 eV from the measured one and its dE/dP 7 meV per GPa, though a soft crystal's error per GPa can be many times that, and those tests say nothing of a magnet's slopes."}, "notes": ["The remaining notes are on the crystal's structure and ground state.", "The gap in r²SCAN+U may be too narrow, but a U on Mo or W can also open a gap in a crystal that is really a metal.", "r²SCAN+U can choose the wrong magnetic order, or give one to a crystal that really has none.", "With a U, an order of the d orbitals can distort a crystal far more than it really does."], "structure": {"cell": {"a": 10.034, "b": 5.789, "c": 7.092, "beta": 90.03}, "sites": [["Ba", "2a", 0, 0, 0], ["Ba", "2a", 0.3306, 0, 0.6601], ["Ba", "2a", 0.6644, 0, 0.3325], ["Sc", "2a", 0.0009, 0, 0.4943], ["Mo", "2a", 0.3314, 0, 0.1648], ["Mo", "2a", 0.6648, 0, 0.8311], ["O", "2a", 0.1649, 0, 0.3297], ["O", "2a", 0.51, 0, 0.9935], ["O", "2a", 0.8202, 0, 0.676], ["O", "4b", 0.0809, 0.2576, 0.6723], ["O", "4b", 0.2501, 0.2488, 0.9956], ["O", "4b", 0.4104, 0.2441, 0.3261]], "relaxed_in": "r²SCAN+U (U = 2.7 eV on Mo)", "starting_structure": "a calculated one from the Alexandria database"}, "values": {"gap_slope_with_pressure_meV_per_GPa": -11.5, "gap_slope_with_log_volume_eV": 1.81, "least_direct_gap_slope_with_log_volume_eV": 1.7, "log_moment_slope_with_log_volume": 0.47, "hydrostatic_bulk_modulus_GPa": 157}, "ground_state": {"method": "r²SCAN+U", "program": "dft", "energy_above_hull_meV_per_atom": 0, "band_gap_eV": 1.12, "magnetic_order": "antiferromagnetic"}, "notes_on_the_results": {"notes": ["With 2% less and more volume (steps of 0.02 in ln V), and the shape and atoms relaxed, in the same magnetic order, the pressure changes by +3.30 and −2.98 GPa, which is a bulk modulus of 157 GPa. Each 1% of volume changes a by 0.35%, b by 0.32% and c by 0.33%, and the angles too.", "The r²SCAN+U gap changes by −35 meV when squeezed and by +38 meV when stretched, so dE/d ln V is 1.81 eV and dE/dP is −11.5 meV per GPa.", "The least direct gap changes by −33 meV when squeezed and by +35 meV when stretched, so its dE/d ln V is 1.70 eV and its dE/dP is −10.8 meV per GPa.", "The integral of the spin density's size, which is 0.21 μB per atom, changes by −0.94% when squeezed and by +0.93% when stretched, so d ln m/d ln V is 0.47.", "The remaining notes are on the crystal's structure and ground state.", "The crystal's relaxation began in space group P-3m1 with 15 atoms in the primitive cell, and didn't keep that symmetry."]}, "run_times": {"this_property": ["r²SCAN+U relaxation in a fixed cell, 7 runs (30 atoms, 96 k-points, spin-polarised): from 45 s (1 step) to 10 min (8 steps) on 16 vCPUs, summing to 32 min.", "r²SCAN+U single point with band energies, 3 runs (30 atoms, 96 k-points, bands at 33 k-points, spin-polarised): 45 s to 1.8 min each on 16 vCPUs, summing to 4.1 min.", "Together these used 9.7 vCPU-hours."]}}